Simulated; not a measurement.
{"formula": "CeNpN3", "space_group": "Pnma", "property": "electric field gradients and quadrupole couplings", "method": {"name": "r²SCAN", "program": "dft", "known_error": "In our tests on 74 crystals, none a known magnet or with a U, 83 quadrupole couplings lay typically 10% from the measured ones, but small ones can be far off, and in four salts with nearly degenerate d orbitals Fe's Mössbauer splittings were mostly 1.6 to 3 times too large."}, "notes": ["The gradients are for atoms at rest. Vzz is the tensor's principal value of largest size. A coupling is the size of eQVzz/h, for the isotope's tabulated quadrupole moment Q (Stone, IAEA, INDC(NDS)-0833, 2021). A site's number counts its element's sites in the structure's order.", "Spin–orbit coupling is left out, which can move the gradients at and beside Ce and Np. In our tests it moved some heavy elements' by next to nothing, and Bi's in Bi₂Se₃ by over half.", "The gradients are those of the magnetic state, whose order, uneven filling of the orbitals or slight distortion can give a site a gradient or an asymmetry that the structure's symmetry forbids. Where it makes a site's atoms differ, the largest is given. An NQR line leaves out the hyperfine field of that order, which would split it.", "The remaining notes are on the crystal's structure and ground state.", "r²SCAN leaves the 4f electron of trivalent Ce at the Fermi level, which can make an insulator a metal. A partly filled 4f shell has several states in r²SCAN, and a calculation can end in one that is up to 0.1 eV per atom above the lowest.", "A partly filled 5f shell has several states in r²SCAN, and a calculation can end in one that is up to 0.1 eV per atom above the lowest, with another gap and another ranking of the magnetic orders. In our tests, r²SCAN's volumes for metals with moments on uranium, plutonium or americium ran from 6% too small to 15% too large.", "The ground state's moments on neptunium are the spins alone, without the orbital moments that spin–orbit coupling brings. The real moments on neptunium, and their order, may be quite different, and in many such metals they vanish.", "DFT can miss strong correlation in the 5f bands of neptunium, so the real states at the Fermi level may be quite different.", "r²SCAN can give a metal moments that are too large, or that the real one lacks, and can choose the wrong order."], "structure": {"cell": {"a": 5.984, "b": 8.354, "c": 5.826}, "sites": [["Ce", "4c", 0.0489, 0.25, 0.4905], ["Np", "4a", 0, 0, 0], ["N", "4c", 0.4659, 0.25, 0.6061], ["N", "8d", 0.1913, 0.5538, 0.715]], "relaxed_in": "r²SCAN", "starting_structure": "a calculated one from the Alexandria database"}, "values": {"sites": {"Ce": {"Vzz_1e21_V_per_m2": null}, "Np": {"Vzz_1e21_V_per_m2": null}, "N1": {"Vzz_1e21_V_per_m2": 1.16, "asymmetry": 0.15, "Vzz_axis": "at 79° to its shortest bond (to Np)", "isotope": "14N", "quadrupole_coupling_size_MHz": 0.573, "highest_NQR_line_MHz": 0.451}, "N2": {"Vzz_1e21_V_per_m2": 0.91, "asymmetry": 0.16, "Vzz_axis": "at 88° to its shortest bond (to Np)", "isotope": "14N", "quadrupole_coupling_size_MHz": 0.452, "highest_NQR_line_MHz": 0.357}}}, "ground_state": {"method": "r²SCAN", "program": "dft", "energy_above_hull_meV_per_atom": 7, "magnetic_order": "ferromagnetic"}, "notes_on_the_results": {"notes": ["In 10²¹ V/m², Vzz comes out as −12.1 (asymmetry 0.08) at Ce and +21.5 (asymmetry 0.78) at Np. That isn't given as a value, since the f shell may be partly filled, and this calculation can't be relied on for which of its orbitals are filled.", "By Löwdin's projections, N1's p orbital along the axis of Vzz holds 1.32 electrons, and the two across it 1.31 each on average; N2's p orbital along the axis of Vzz holds 1.33 electrons, and the two across it 1.30 each on average. These counts move charge from anions to cations, so they compare only between sites with like neighbours, and to about 0.03 electron. In our tests an imbalance of under 0.2 electron followed the gradient poorly.", "The remaining notes are on the crystal's structure and ground state.", "Spin–orbit coupling takes the ground state's density of states at the Fermi level from 0.46 to 0.58 per eV per atom."]}, "run_times": {"this_property": ["r²SCAN single point with electric field gradients, 2 runs (20 atoms, spin-polarised): 2.6 min (288 k-points) and 4.6 min (640 k-points) on 16 vCPUs (Intel Xeon).", "r²SCAN single point (20 atoms, 288 k-points, spin-polarised): 2.5 min on 16 vCPUs (Intel Xeon).", "Together these used 2.6 vCPU-hours."]}}